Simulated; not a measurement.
{"formula": "ThBi", "space_group": "Pm-3m", "property": "surface energy and work function", "of": {"face": "(1 1 1)", "termination": "half a plane of Bi, with Th at 1.13 Å beneath it as cut"}, "method": {"name": "r²SCAN+rVV10 on a slab", "program": "dft", "known_error": "In our r²SCAN tests on four faces of Fe and Ni, work functions were 0.25 to 1.0 eV too low, and Fe's mean surface energy matched measurement; other magnets' are untested."}, "notes": ["The slab was started in the crystal's magnetic order, and no other was tried at the face.", "The surface stress is rough: in our test on one face of a metal, it went from 0.8 to 1.9 N/m with the mesh and the thickness.", "The moments are sizes, for each element's outermost atoms, however deep those lie. Each is within a sphere whose radius is about 0.4 of its atom's shortest bond, so a change in that bond at the face changes the value by that alone.", "The cut leaves half of one plane on each side, and a face that ends in a whole plane can have very different values.", "The cut breaks 22.4 Th–Bi (3.41 Å) and 11.2 Th–Th (3.93 Å) bonds per nm², for the two new faces together.", "The slab is bare and stoichiometric. A learned potential (PET-OMat) chose its cut and starting positions, from which r²SCAN+rVV10 relaxed it. A reconstruction may have been missed, and no other thickness was tried.", "The values leave out spin–orbit coupling.", "The remaining notes are on the crystal's structure and ground state.", "A real form can lie above another if it is made at high pressure or temperature. DFT can also misrank two forms, as r²SCAN puts rutile above anatase, and hcp Co above bcc.", "r²SCAN+rVV10 can give a metal moments that are too large, or that the real one lacks, and can choose the wrong order."], "caution": "Some of these results are doubtful; see the notes after them.", "structure": {"cell": {"a": 3.933}, "sites": [["Th", "1a", 0, 0, 0], ["Bi", "1b", 0.5, 0.5, 0.5]], "relaxed_in": "r²SCAN+rVV10", "starting_structure": "a calculated one from the Materials Project", "slab": {"atoms": 28, "thickness_A": 15.9, "surface_cell": {"a": 5.56, "b": 9.63, "gamma": 90.0}}}, "values": {"surface_energy_J_per_m2": 1.05, "work_function_eV": 3.86, "tensile_surface_stress_averaged_over_directions_N_per_m": 1.2, "outer_atoms_move_out_from_slab_middle_A": {"Bi": 0.05}, "moment_within_spheres_of_topmost_atoms_μB": {"Th": 0.24}, "their_moment_within_spheres_in_the_crystal_μB": {"Th": 0.38}}, "ground_state": {"method": "r²SCAN+rVV10", "program": "dft", "energy_above_hull_meV_per_atom": 77, "magnetic_order": "ferromagnetic", "kind_of_order_is_decided_in_this_method": false}, "notes_on_the_results": {"notes": ["Those differ slightly, which adds to the error of any difference between the runs, and can by itself fail a check.", "Another cut of this face, which the learned potential puts about as low or lower, wasn't calculated to the end or failed a check.", "The remaining notes are on the crystal's structure and ground state.", "Another structure of this formula, one built by analogy with a form of CeBi, in space group Fm-3m, lies 60 meV per atom below the crystal.", "The magnetic order is undecided, since the lowest states are too close to rank with confidence."]}, "run_times": {"this_property": ["The learned potential PET-OMat, first guess at the structure, which DFT may not use (2 atoms): 9 s on 4 vCPUs (AMD EPYC).", "The learned potential PET-OMat, screening and relaxations of candidate slabs, 3 runs (at most 96 atoms): from 17 s (1 face) to 30 s (8 faces) on 16 vCPUs, summing to 72 s.", "r²SCAN+rVV10 relaxation in a fixed cell, with its SCF unconverged (12 atoms, 70 k-points, spin-polarised, cell with vacuum): 11 min on 4 vCPUs (AMD EPYC 9R45).", "r²SCAN+rVV10 relaxation in a fixed cell, with its SCF unconverged (16 atoms, 50 k-points, spin-polarised, cell with vacuum, 4 steps): 22 min on 16 vCPUs (Intel Xeon).", "r²SCAN+rVV10 relaxation in a fixed cell, 3 runs (spin-polarised, cell with vacuum): from 17 min (12 atoms, 70 k-points, 5 steps) to 56 min (28 atoms, 28 k-points, 7 steps) on 16 vCPUs, summing to 1.7 h.", "r²SCAN+rVV10 relaxation in a fixed cell (16 atoms, 50 k-points, spin-polarised, cell with vacuum, 3 steps): 14 min on 32 vCPUs (Intel Xeon).", "r²SCAN+rVV10 single point (12 atoms, 140 k-points, spin-polarised, cell with vacuum): 5 s on one H100 GPU.", "r²SCAN+rVV10 single point (2 atoms, 3,360 k-points, spin-polarised): 46 s on 4 vCPUs (AMD EPYC 9R45).", "r²SCAN+rVV10 single point, 7 runs (spin-polarised): from 15 s (4 atoms, 1,700 k-points) to 10 min (28 atoms, 60 k-points, cell with vacuum) on 16 vCPUs (Intel Xeon), summing to 24 min.", "r²SCAN+rVV10 relaxation in a fixed cell, 3 runs (spin-polarised, cell with vacuum): from 77 s (16 atoms, 49 k-points, 4 steps) to 9.8 min (28 atoms, 28 k-points, 5 steps) on 16 vCPUs (Intel Xeon), summing to 20 min.", "Together these used 54 vCPU-hours and 5 s of an H100.", "These runs were for 5 cuts of its faces together."]}}